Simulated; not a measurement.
{"formula": "Ca6Sb2AsP", "space_group": "P2_1/c", "property": "point defect", "of": {"defect": "Ca vacancy", "site": ["Ca", "4e", 0.251, 0.6976, 0.4402]}, "method": {"name": "r²SCAN+rVV10 supercell at one k-point, searched from several starting structures in PBEsol, corrected for its size, and set against HSE06's band edges", "program": "VASP 6.6.1, with our DFT code for the band edges and the permittivity, and pydefect 0.10.1 for the correction"}, "notes": ["Charges from +4 to −2 were calculated, in a supercell of 60 atoms whose images lie 10.8 Å apart. There, at one mean-value k-point, away from Γ, VASP relaxed 37 defect structures with PBEsol, and then, with r²SCAN+rVV10, the best at each charge that the defect held. A relaxation stops, often at its first step in the second functional, once it is predicted to gain under 4 meV more in the first or 8 meV in the second, and that gain is counted. One that runs out of steps may have up to 50 meV left. The size correction (after Kumagai and Oba) uses a static permittivity of 16 to 28 by axis. Of three sites it is on the one that is lowest at a charge of −2, by 0.11 and 0.13 eV in PBEsol. Its other charges were started only there, and on another site its levels may differ.", "The remaining notes are on the crystal's structure and ground state.", "The gap in r²SCAN+rVV10 is typically 20 to 30% too narrow, by our tests."], "caution": "Some of these results are doubtful; see the notes after them.", "structure": {"cell": {"a": 7.446, "b": 7.862, "c": 12.933, "beta": 125.13}, "sites": [["Ca", "4e", 0.1357, 0.1926, 0.4413], ["Ca", "4e", 0.251, 0.6976, 0.4402], ["Ca", "4e", 0.3712, 0.0525, 0.2526], ["Sb", "4e", 0.2296, 0.0696, 0.7498], ["As", "2a", 0, 0, 0], ["P", "2d", 0.5, 0, 0.5]], "relaxed_in": "r²SCAN+rVV10", "starting_structure": "a calculated one from the Alexandria database"}, "values": {"stable_charges": null, "transition_levels": null, "formation_energy_with_fermi_level_at_valence_band_top_eV": null, "formation_energy_with_fermi_level_in_mid_gap_eV": null}, "ground_state": {"method": "r²SCAN+rVV10", "program": "our DFT code", "energy_above_hull_meV_per_atom": 13, "magnetic_order": "none"}, "notes_on_the_results": {"notes": ["The band edges are HSE06's, by our DFT code, 1.7 eV apart. Aligned by the mean electrostatic potential, HSE06's valence-band top lies 0.17 eV below r²SCAN+rVV10's, and its conduction-band bottom 0.10 eV above r²SCAN+rVV10's, whose gap is 1.43 eV with the supercell's settings. These values leave out spin–orbit coupling, which narrows the ground state's gap by 0.07 eV. Unless it is said below, a deep level stays put while those edges move, so its depth changes by that edge's shift.", "The defect's levels aren't settled, since at a charge of 0 the whole cell rearranged. Started from the same rearrangement, the perfect supercell gains nothing that matters in PBEsol, so the rearrangement is the defect's own, and reaches too far for this cell.", "The study goes on without counting those runs of the defect, so none of the numbers below is settled. As the Fermi level rises through the gap, the defect's charge goes from +4 to +2, then −1, then −2. (+4/+2) lies 0.27 eV above the valence-band top and 1.42 eV below the conduction-band bottom. It takes more than one electron at once, but there the charge +3 lies 0.03 eV higher, so near that a negative U isn't shown. (+2/−1) lies 0.42 eV above the valence-band top and 1.27 eV below the conduction-band bottom. It takes more than one electron at once (negative U), and there the charge +1 lies 0.34 eV higher and 0 lies 0.11 eV higher. (−1/−2) lies 0.62 eV above the valence-band top and 1.07 eV below the conduction-band bottom: its hole traps itself on and around one Sb (one with 7 Ca neighbours). That comes from the closed shell's own orbital, counted from the band edge, which avoids the self-interaction that spreads such a carrier. This level moves with that edge, so HSE06's shift is no part of its depth.", "At a charge of −2, its nearest P (at first 2.84 Å away) moves about 0.1 Å outwards, its nearest As (at first 2.86 Å away) moves about 0.05 Å inwards, and its nearest Sb (at first 3.17 Å away) moves about 0.15 Å outwards. At a charge of +2, one Sb atom nearby moves 3.7 Å, into the empty site, and then has 1 P at 2.78 Å, 1 As at 3.01 Å, 1 Sb at 3.04 Å and 1 Ca at 3.36 Å. At a charge of +4, one Sb atom nearby moves 3.2 Å, into the empty site, and then has 1 P at 2.56 Å, 1 As at 2.69 Å and 1 Sb at 2.92 Å. At a charge of −1 the defect has the trapped hole. 38% of its orbital is on one Sb, with 23% on one As nearby. The Sb's 7 bonds to Ca, of 3.08 to 3.69 Å, change by between −0.05 and +0.39 Å. The Sb moves 0.25 Å relative to those neighbours.", "Formation energy, not settled: 2.41 eV with the Fermi level in mid-gap (1.67 eV at the valence-band top and 0.71 eV at the conduction-band bottom), under the conditions of growth that favour the defect most, with a chemical potential, counted from the element at 0 K, of −1.14 eV for Ca, in equilibrium with solid Ca₃As₂ from our own calculations, solid Ca₁₆Sb₁₁ from Alexandria and solid Ca₅Sb₂As (structure by analogy). These energies put the crystal 13 meV per atom above its competing phases of other formulas, which is within the functional's error, so it is taken as level with them, which narrows the chemical potentials' range or fixes them.", "At a charge of +2 the defect can capture an electron from the conduction-band bottom, which frees 0.93 eV. Its luminescence isn't settled, since its levels aren't, so these numbers are only for information. The atoms then rearrange, by 28.3 amu^½ Å in mass-weighted distance, and give 0.57 eV to phonons, so the emission peaks at 0.37 eV. Of that relaxation, 0.12 eV is the correction for the cell's size, mostly for the ions' polarisation beyond it. The motion and its forces are only those within the cell. An atom moves by 1.5 Å or more, so that distance is too long if a like site lies nearer. By the forces that set off that motion, the phonons' mean energy is 11 meV, and so the Huang–Rhys factor is 51. That makes the band 0.19 eV wide at half its height in the cold, and 0.41 eV at 300 K. The two states' parabolas cross 0.06 eV up, which is the classical barrier to capture without light. Any error in HSE06's gap passes into these energies. This capture is at the level (+2/+1), 0.76 eV above the valence-band top and 0.93 eV below the conduction-band bottom. That isn't among the levels above, since the state at a charge of +1 misses being stable by 0.34 eV where it comes nearest. In that state, with one unpaired electron and 55% of the atoms' spin on one Sb, one Sb atom nearby moves 1.6 Å towards the site, and then has 1 As at 2.65 Å and 2 Ca at 3.19 Å.", "At a charge of +3, +2, +1 and 0 at least one starting structure didn't settle, or rearranged the whole cell, and is left out. At a charge of 0 or above, the vacancy's holes can bond the anions around it in many ways. So further starting structures brought those anions together, or moved one towards the empty site. The most promising new structures, if any, were also relaxed in r²SCAN+rVV10, and count where it finds them clearly lower. A still lower one isn't ruled out. That near the valence-band top, and at so high a charge, (+4/+2) may not lie in the gap at all, given the error of the correction for the cell's size.", "These further numbers aren't settled. Another state at a charge of 0 isn't counted, since the whole cell rearranged. If it is counted, then by r²SCAN+rVV10's own states, at +4, +3, +2, +1, 0, −1 and −2, without the trapped one, (+2/0) lies 0.36 eV above the valence-band top, and (0/−2) lies 0.59 eV above the valence-band top.", "At a charge of +2 and +4 it has in effect become Sb on Ca's site beside a vacancy of Sb. No barrier to that change was calculated, so a plain vacancy may persist, with other levels. Only the nearest neighbours are listed, so longer bonds may be left out."], "on_the_method": {"known_error": "This sort of defect wasn't checked systematically, but donors' levels deeper than 0.1 eV were 0.4 eV from measured ones on average, and anion vacancies' 0.6 eV; formation energies were 0.5 eV off for Schottky and Frenkel pairs, nearly all in halides, and a like calculation of neutral oxygen vacancies was 0.8 eV off."}}, "run_times": {"this_property": ["Our DFT code, r²SCAN single point (20 atoms, 18 k-points): 20 s on 4 vCPUs (AMD EPYC).", "Our DFT code, r²SCAN single point (20 atoms, 72 k-points): 15 s on 16 vCPUs (AMD EPYC).", "Our DFT code, r²SCAN single point with band energies (20 atoms, 18 k-points, bands at 53 k-points): 15 s on 16 vCPUs (AMD EPYC).", "Our DFT code, r²SCAN single point with band energies (20 atoms, 18 k-points, bands at 5 k-points): 20 s on 4 vCPUs (AMD EPYC).", "Our DFT code, HSE06 single point (20 atoms, 24 k-points): 3.8 min on 32 vCPUs (AMD EPYC).", "Our DFT code, r²SCAN single point with band energies (20 atoms, 36 k-points, bands at 4 k-points): 11 s on 16 vCPUs (AMD EPYC).", "Our DFT code, r²SCAN DFPT Γ-point phonons, permittivity and Born charges with their ground state (20 atoms, 36 k-points, further k-points of its own for the field's response): 3.1 min on 16 vCPUs (Intel Xeon).", "pydefect, finite-size charge corrections, 47 runs: 2 to 7 s each on 4 vCPUs (AMD EPYC), summing to 2.4 min.", "Its runs, timed or not, include those on the perfect crystal, and any on an element, but not those behind its hull of competing phases."]}}